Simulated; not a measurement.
{"series": "Core levels after adsorption of TiCl4 on hydroxylated amorphous oxides", "what_changes": "the oxide", "about": "These values are gathered from the members' own records, and the series may have further members that aren't given here. A pair of members is compared in the methods that have both. The methods disagree on it if two put it in opposite orders, each by more than any stated margin, and it's otherwise too close to tell if one is within that margin. Signs are counted likewise. A percentage is null where the mean size is within the margin. Agreement between methods doesn't show that they're right.", "quantities": [{"quantity": "Ti 2p3/2 binding energy from the clean face's vacuum level, in eV", "methods_and_checks": ["Plane-wave PAW DFT in VASP 6.6.1, as the difference of total energies with and without a core hole, corrected on a surface for the hole's periodic images. Each functional takes the same structure, which r²SCAN+rVV10 in our DFT code relaxed, mostly from a learned potential's proposal. Each element's binding energies are tied to one measured line, so the functionals' agreement on their size shows little, and it's their changes between members that test them. The runs have a frozen core, and on our test molecules r²SCAN's 2p shifts of Al, Si, P and S were on average 6 to 7% larger than all-electron PySCF's, by up to 0.6 eV, and some metals' were off by as large a share or more. A small shift whose initial- and final-state parts nearly cancel can be off by a larger one. A member with unlike atoms of an element gives the sort that its note names. Unless the quantity names an element, that atom can be of another element from one member to the next, as the one that binds comes first. Outside metals each face has its own zero, its vacuum level, so a change of binding energy between faces includes that of their potentials, and spectra wouldn't show it as it stands. Members can differ in their site and coverage, and their own records have the known errors."], "members": [{"member": "amorphous Al₂O₃ with 7.2 OH per nm²", "note": "2p3/2 of Ti in TiCl4, bonded to 4 Cl, and to 2 O of the surface; its own record has a doubt; its sort is unchecked against measurements. Its energy was slow to settle, probably as electrons drifted into a level that the hole pulls down, so every functional's value may include some or all of that transfer. Its values, but for PBEsol's, are from a second start, which stops sooner, with less transfer of electrons, and where a transfer is real the first may be the better.", "HSE06": 463.41, "PBEsol": 462.72}, {"member": "amorphous InGaZnO₄ with 6.9 OH per nm²", "note": "2p3/2 of Ti in TiCl4, bonded to 4 Cl, and to O of the surface; its own record has a doubt; its sort is unchecked against measurements. Its energy was slow to settle, probably as electrons drifted into a level that the hole pulls down, so every functional's value may include some or all of that transfer.", "r²SCAN": 462.43, "HSE06": 462.64, "PBEsol": 462.0}, {"member": "amorphous HfO₂ with 6.7 OH per nm²", "note": "2p3/2 of Ti in TiCl4, bonded to 4 Cl, and to O of the surface; its sort is unchecked against measurements", "r²SCAN": 462.04, "HSE06": 462.09, "PBEsol": 461.64}]}, {"quantity": "shift from free TiCl4's Ti bonded to 4 Cl, in eV", "methods_and_checks": ["Plane-wave PAW DFT in VASP 6.6.1, as the difference of total energies with and without a core hole, corrected on a surface for the hole's periodic images. Each functional takes the same structure, which r²SCAN+rVV10 in our DFT code relaxed, mostly from a learned potential's proposal. Each element's binding energies are tied to one measured line, so the functionals' agreement on their size shows little, and it's their changes between members that test them. The runs have a frozen core, and on our test molecules r²SCAN's 2p shifts of Al, Si, P and S were on average 6 to 7% larger than all-electron PySCF's, by up to 0.6 eV, and some metals' were off by as large a share or more. A small shift whose initial- and final-state parts nearly cancel can be off by a larger one. A member with unlike atoms of an element gives the sort that its note names. Unless the quantity names an element, that atom can be of another element from one member to the next, as the one that binds comes first. Outside metals each face has its own zero, its vacuum level, so a change of binding energy between faces includes that of their potentials, and spectra wouldn't show it as it stands. Members can differ in their site and coverage, and their own records have the known errors."], "members": [{"member": "amorphous Al₂O₃ with 7.2 OH per nm²", "note": "2p3/2 of Ti in TiCl4, bonded to 4 Cl, and to 2 O of the surface; counted from free TiCl4's Ti bonded to 4 Cl; its own record has a doubt; its sort is unchecked against measurements. Its energy was slow to settle, probably as electrons drifted into a level that the hole pulls down, so every functional's value may include some or all of that transfer. Its values, but for PBEsol's, are from a second start, which stops sooner, with less transfer of electrons, and where a transfer is real the first may be the better.", "HSE06": -1.55, "PBEsol": -1.83}, {"member": "amorphous InGaZnO₄ with 6.9 OH per nm²", "note": "2p3/2 of Ti in TiCl4, bonded to 4 Cl, and to O of the surface; counted from free TiCl4's Ti bonded to 4 Cl; its own record has a doubt; its sort is unchecked against measurements. Its energy was slow to settle, probably as electrons drifted into a level that the hole pulls down, so every functional's value may include some or all of that transfer.", "r²SCAN": -2.52, "HSE06": -2.32, "PBEsol": -2.55}, {"member": "amorphous HfO₂ with 6.7 OH per nm²", "note": "2p3/2 of Ti in TiCl4, bonded to 4 Cl, and to O of the surface; counted from free TiCl4's Ti bonded to 4 Cl; its sort is unchecked against measurements", "r²SCAN": -2.92, "HSE06": -2.87, "PBEsol": -2.91}]}, {"quantity": "Cl 2p3/2 binding energy from the clean face's vacuum level, in eV", "methods_and_checks": ["Plane-wave PAW DFT in VASP 6.6.1, as the difference of total energies with and without a core hole, corrected on a surface for the hole's periodic images. Each functional takes the same structure, which r²SCAN+rVV10 in our DFT code relaxed, mostly from a learned potential's proposal. Each element's binding energies are tied to one measured line, so the functionals' agreement on their size shows little, and it's their changes between members that test them. The runs have a frozen core, and on our test molecules r²SCAN's 2p shifts of Al, Si, P and S were on average 6 to 7% larger than all-electron PySCF's, by up to 0.6 eV, and some metals' were off by as large a share or more. A small shift whose initial- and final-state parts nearly cancel can be off by a larger one. A member with unlike atoms of an element gives the sort that its note names. Unless the quantity names an element, that atom can be of another element from one member to the next, as the one that binds comes first. Outside metals each face has its own zero, its vacuum level, so a change of binding energy between faces includes that of their potentials, and spectra wouldn't show it as it stands. Members can differ in their site and coverage, and their own records have the known errors."], "members": [{"member": "amorphous Al₂O₃ with 7.2 OH per nm²", "note": "2p3/2 of Cl in TiCl4, bonded to Ti; its sort is unchecked against measurements", "r²SCAN": 203.62, "HSE06": 203.65, "PBEsol": 203.61}, {"member": "amorphous InGaZnO₄ with 6.9 OH per nm²", "note": "2p3/2 of Cl in TiCl4, bonded to Ti, and to In of the surface; its sort is unchecked against measurements", "r²SCAN": 203.93, "HSE06": 204.03, "PBEsol": 203.86}, {"member": "amorphous HfO₂ with 6.7 OH per nm²", "note": "2p3/2 of Cl in TiCl4, bonded to Ti, and to Hf of the surface; its sort is unchecked against measurements", "r²SCAN": 203.17, "HSE06": 203.23, "PBEsol": 203.16}], "agreement": {"margin": 0.1, "all methods": {"on_each_member's_sign": {"agree": 3, "disagree": 0}, "on_each_pair's_order": {"agree": 3, "disagree": 0}}, "HSE06 against r²SCAN": {"on_each_member's_sign": {"agree": 3, "disagree": 0}, "on_each_pair's_order": {"agree": 3, "disagree": 0}, "mean_difference": 0.0633, "mean_absolute_difference_as_percent_of_the_mean_size": 0.0, "mean_absolute_difference_in_changes_between_members_as_percent_of_their_mean_size": 9.2}, "PBEsol against r²SCAN": {"on_each_member's_sign": {"agree": 3, "disagree": 0}, "on_each_pair's_order": {"agree": 3, "disagree": 0}, "mean_difference": -0.03, "mean_absolute_difference_as_percent_of_the_mean_size": 0.0, "mean_absolute_difference_in_changes_between_members_as_percent_of_their_mean_size": 7.9}}}, {"quantity": "shift from free TiCl4's Cl bonded to Ti, in eV", "methods_and_checks": ["Plane-wave PAW DFT in VASP 6.6.1, as the difference of total energies with and without a core hole, corrected on a surface for the hole's periodic images. Each functional takes the same structure, which r²SCAN+rVV10 in our DFT code relaxed, mostly from a learned potential's proposal. Each element's binding energies are tied to one measured line, so the functionals' agreement on their size shows little, and it's their changes between members that test them. The runs have a frozen core, and on our test molecules r²SCAN's 2p shifts of Al, Si, P and S were on average 6 to 7% larger than all-electron PySCF's, by up to 0.6 eV, and some metals' were off by as large a share or more. A small shift whose initial- and final-state parts nearly cancel can be off by a larger one. A member with unlike atoms of an element gives the sort that its note names. Unless the quantity names an element, that atom can be of another element from one member to the next, as the one that binds comes first. Outside metals each face has its own zero, its vacuum level, so a change of binding energy between faces includes that of their potentials, and spectra wouldn't show it as it stands. Members can differ in their site and coverage, and their own records have the known errors."], "members": [{"member": "amorphous Al₂O₃ with 7.2 OH per nm²", "note": "2p3/2 of Cl in TiCl4, bonded to Ti; counted from free TiCl4's Cl bonded to Ti; its sort is unchecked against measurements", "r²SCAN": -2.41, "HSE06": -2.42, "PBEsol": -2.42}, {"member": "amorphous InGaZnO₄ with 6.9 OH per nm²", "note": "2p3/2 of Cl in TiCl4, bonded to Ti, and to In of the surface; counted from free TiCl4's Cl bonded to Ti; its sort is unchecked against measurements", "r²SCAN": -2.1, "HSE06": -2.03, "PBEsol": -2.17}, {"member": "amorphous HfO₂ with 6.7 OH per nm²", "note": "2p3/2 of Cl in TiCl4, bonded to Ti, and to Hf of the surface; counted from free TiCl4's Cl bonded to Ti; its sort is unchecked against measurements", "r²SCAN": -2.85, "HSE06": -2.83, "PBEsol": -2.87}], "agreement": {"margin": 0.1, "all methods": {"on_each_member's_sign": {"agree": 3, "disagree": 0}, "on_each_pair's_order": {"agree": 3, "disagree": 0}}, "HSE06 against r²SCAN": {"on_each_member's_sign": {"agree": 3, "disagree": 0}, "on_each_pair's_order": {"agree": 3, "disagree": 0}, "mean_difference": 0.0267, "mean_absolute_difference_as_percent_of_the_mean_size": 1.4, "mean_absolute_difference_in_changes_between_members_as_percent_of_their_mean_size": 10.7}, "PBEsol against r²SCAN": {"on_each_member's_sign": {"agree": 3, "disagree": 0}, "on_each_pair's_order": {"agree": 3, "disagree": 0}, "mean_difference": -0.0333, "mean_absolute_difference_as_percent_of_the_mean_size": 1.4, "mean_absolute_difference_in_changes_between_members_as_percent_of_their_mean_size": 8.0}}}, {"quantity": "shift from the substrate's own line, of a surface atom that the species has changed, in eV", "methods_and_checks": ["Plane-wave PAW DFT in VASP 6.6.1, as the difference of total energies with and without a core hole, corrected on a surface for the hole's periodic images. Each functional takes the same structure, which r²SCAN+rVV10 in our DFT code relaxed, mostly from a learned potential's proposal. Each element's binding energies are tied to one measured line, so the functionals' agreement on their size shows little, and it's their changes between members that test them. The runs have a frozen core, and on our test molecules r²SCAN's 2p shifts of Al, Si, P and S were on average 6 to 7% larger than all-electron PySCF's, by up to 0.6 eV, and some metals' were off by as large a share or more. A small shift whose initial- and final-state parts nearly cancel can be off by a larger one. A member with unlike atoms of an element gives the sort that its note names. Unless the quantity names an element, that atom can be of another element from one member to the next, as the one that binds comes first. Outside metals each face has its own zero, its vacuum level, so a change of binding energy between faces includes that of their potentials, and spectra wouldn't show it as it stands. Members can differ in their site and coverage, and their own records have the known errors."], "members": [{"member": "amorphous Al₂O₃ with 7.2 OH per nm²", "note": "1s of surface O bonded to H and Al, and to Ti of the species; its sort is unchecked against measurements", "r²SCAN": 1.3, "HSE06": 1.35, "PBEsol": 1.2}, {"member": "amorphous InGaZnO₄ with 6.9 OH per nm²", "note": "3d5/2 of surface In bonded to 4 O, and to Cl of the species; its sort is unchecked against measurements", "r²SCAN": 0.73, "HSE06": 0.77, "PBEsol": 0.69}, {"member": "amorphous HfO₂ with 6.7 OH per nm²", "note": "4f7/2 of surface Hf bonded to 6 O, and to Cl of the species; its sort is unchecked against measurements", "r²SCAN": 0.75, "HSE06": 0.8, "PBEsol": 0.68}], "agreement": {"margin": 0.1, "all methods": {"on_each_member's_sign": {"agree": 3, "disagree": 0}, "on_each_pair's_order": {"agree": 2, "disagree": 0, "too_close_to_tell": 1}}, "HSE06 against r²SCAN": {"on_each_member's_sign": {"agree": 3, "disagree": 0}, "on_each_pair's_order": {"agree": 2, "disagree": 0, "too_close_to_tell": 1}, "mean_difference": 0.0467, "mean_absolute_difference_as_percent_of_the_mean_size": 5.0, "mean_absolute_difference_in_changes_between_members_as_percent_of_their_mean_size": 1.8}, "PBEsol against r²SCAN": {"on_each_member's_sign": {"agree": 3, "disagree": 0}, "on_each_pair's_order": {"agree": 2, "disagree": 0, "too_close_to_tell": 1}, "mean_difference": -0.07, "mean_absolute_difference_as_percent_of_the_mean_size": 7.6, "mean_absolute_difference_in_changes_between_members_as_percent_of_their_mean_size": 10.5}}}]}